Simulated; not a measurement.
{"formula": "Ca2CuAuN", "space_group": "P2_1/m", "property": "plasma frequency and Fermi velocity", "method": {"name": "r²SCAN", "program": "The DFT code and BoltzTraP2 26.3.1", "known_error": "In our tests on 28 metals, its plasma frequencies missed the measured ones by 13% in the median and were mostly too high, most of all in the magnets Fe and FeSn, at 1.7 and 2.6 times the measured."}, "notes": ["BoltzTraP2 interpolated the bands from 784 irreducible k-points. The sums over the Fermi surface are at 300 K, without spin–orbit coupling. The plasma frequency is Drude's, unscreened. All electrons are taken to have one mean free path λ, which isn't calculated. Correlations that make electrons heavier are left out."], "structure": {"cell": {"a": 6.781, "b": 3.745, "c": 8.115, "beta": 108.14}, "sites": [["Ca", "2e", 0.1829, 0.25, 0.3695], ["Ca", "2e", 0.1903, 0.25, 0.9669], ["Cu", "2e", 0.5419, 0.25, 0.7556], ["Au", "2e", 0.7126, 0.25, 0.3083], ["N", "2e", 0.8291, 0.25, 0.832]], "relaxed_in": "r²SCAN", "starting_structure": "a calculated one from the Alexandria database"}, "values": {"plasma_frequency_eV": 3.2, "rms_fermi_velocity_1e5_m_per_s": 4.01, "resistivity_times_mean_free_path_1e-16_ohm_m2": 25.6, "lowest_plasma_frequency_eV": 1.17, "highest_plasma_frequency_eV": 5.11, "resistivity_times_mean_free_path_along_best_axis_1e-16_ohm_m2": 12.2, "resistivity_times_mean_free_path_along_worst_axis_1e-16_ohm_m2": 89.8}, "ground_state": {"method": "r²SCAN", "program": "dft", "energy_above_hull_meV_per_atom": 86, "magnetic_order": "none"}, "notes_on_the_results": {"notes": ["The plasma frequency is 5.11 eV along b, 1.80 at 9° from the normal to the bc plane and 1.17 at 9° from c, with a root mean square of 3.20. On their own k-mesh, these sums have 0.48 states per eV and atom at the Fermi level.", "The resistivity times λ is 12.2 × 10⁻¹⁶ Ω m² along b, 41.0 at 14° from the normal to the bc plane and 89.8 at 14° from c, with a harmonic mean of 25.6."]}, "run_times": {"this_property": ["r²SCAN single point with band energies, 5 runs (10 atoms, 240 k-points): from 14 s (bands at 320 k-points) to 33 s (bands at 784 k-points) on 16 vCPUs (Intel Xeon), summing to 1.8 min.", "BoltzTraP2, band interpolation and Boltzmann transport, 3 runs (10 atoms, 3 bands): from 3 s (110 irreducible k-points) to 7 s (784 irreducible k-points) on 4 vCPUs (AMD EPYC), summing to 13 s.", "Together these used 29 vCPU-minutes."]}}